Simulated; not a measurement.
{"formula": "NaCu(IO3)3", "space_group": "P-1", "property": "electronic permittivity and Born charges", "method": {"name": "HSE06 perturbation theory, with the ions held, on the structure from r²SCAN, in its magnetic order", "program": "dft", "known_error": "In our tests of HSE06 on 15 magnetic insulators, beside four in which it gave no value or didn't finish, the electronic permittivity was typically 6% from the measured one, and no crystal's mean error was much over 10%, except in two compounds of Eu, whose values were 20 and 51% too high."}, "notes": ["The indices and the reflectance, at normal incidence, hold well below the gap and above the vibrations, and the polarisability is by Clausius and Mossotti's relation. A single permittivity is a mean over directions, and the single index and the reflectance follow from the mean electronic permittivity. The principal indices are listed lowest first, and the birefringence is their spread.", "Tensors have x along a and y in the plane of a and b, and a Born tensor is that of the atom at its site's listed position, with a row for each direction of the field. An element's sites are numbered in the structure's order.", "The structure's stability wasn't tested in HSE06.", "The values leave out spin–orbit coupling.", "The remaining notes are on the crystal's structure and ground state.", "r²SCAN can choose the wrong magnetic order, or give one to a crystal that really has none."], "caution": "Some of these results are doubtful; see the notes after them.", "structure": {"cell": {"a": 7.288, "b": 7.725, "c": 8.234, "alpha": 70.19, "beta": 73.09, "gamma": 81.11}, "sites": [["Na", "2i", 0.306, 0.2078, 0.137], ["Cu", "1a", 0, 0, 0], ["Cu", "1b", 0, 0, 0.5], ["I", "2i", 0.2341, 0.6372, 0.7945], ["I", "2i", 0.267, 0.7305, 0.2386], ["I", "2i", 0.2995, 0.2173, 0.5934], ["O", "2i", 0.0554, 0.8303, 0.7941], ["O", "2i", 0.0983, 0.2116, 0.7914], ["O", "2i", 0.1542, 0.1998, 0.4511], ["O", "2i", 0.2232, 0.5416, 0.0307], ["O", "2i", 0.241, 0.8637, 0.3942], ["O", "2i", 0.2523, 0.935, 0.0449], ["O", "2i", 0.3033, 0.4624, 0.5116], ["O", "2i", 0.4507, 0.7644, 0.7123], ["O", "2i", 0.4733, 0.2934, 0.8215]], "relaxed_in": "r²SCAN", "starting_structure": "a calculated one from the Materials Project"}, "values": {"electronic_permittivity": 3.58, "refractive_index": 1.89, "principal_refractive_indices": [1.83, 1.905, 1.937], "birefringence": 0.107, "reflectance_below_the_gap": 0.095, "electronic_polarisability_Å3_per_formula_unit": 23.0, "electronic_permittivity_tensor": [[3.57, -0.12, -0.01], [-0.12, 3.41, 0], [-0.01, 0, 3.75]], "born_charges_e": [{"site": "Na", "mean": 1.23, "tensor": [[1.25, 0.08, -0.07], [0, 1.22, 0.05], [-0.08, -0.12, 1.23]]}, {"site": "Cu1", "mean": 2.31, "tensor": [[2.16, -0.31, -0.26], [-0.46, 2.02, -0.09], [0.6, -0.66, 2.75]]}, {"site": "Cu2", "mean": 2.39, "tensor": [[2.44, 0.3, 0.14], [-0.21, 2.87, 0.04], [-0.21, 0.61, 1.85]]}, {"site": "I1", "mean": 3.31, "tensor": [[3.33, -0.63, -0.11], [-0.57, 3.02, 0.02], [-0.48, -0.57, 3.57]]}, {"site": "I2", "mean": 4.01, "tensor": [[4.02, -0.78, 0.58], [-0.64, 3.62, -0.26], [0.84, 0.27, 4.38]]}, {"site": "I3", "mean": 3.86, "tensor": [[3.98, 0.51, -0.47], [0.99, 3.2, 0.25], [-0.75, 0.39, 4.4]]}, {"site": "O1", "mean": -1.55, "tensor": [[-1.55, 0.94, -0.08], [0.36, -1.85, -0.09], [-0.18, 0.21, -1.26]]}, {"site": "O2", "mean": -1.79, "tensor": [[-2.02, 0.22, 0.53], [-0.04, -0.98, 0.32], [1.16, -0.14, -2.36]]}, {"site": "O3", "mean": -1.55, "tensor": [[-1.98, -0.49, -0.36], [-1.07, -1.39, -0.46], [-0.39, -0.3, -1.28]]}, {"site": "O4", "mean": -1.62, "tensor": [[-1.06, -0.1, -0.12], [-0.12, -1.21, -0.01], [-0.51, -0.39, -2.6]]}, {"site": "O5", "mean": -1.66, "tensor": [[-1.17, 0.28, 0.04], [0.14, -1.93, -0.63], [-0.22, -1.13, -1.87]]}, {"site": "O6", "mean": -1.59, "tensor": [[-1.53, 0.61, -0.67], [0.29, -1.38, 0.42], [-0.45, 0.78, -1.87]]}, {"site": "O7", "mean": -1.68, "tensor": [[-0.92, -0.4, -0.01], [0.08, -2.44, 0.74], [-0.13, 0.76, -1.68]]}, {"site": "O8", "mean": -1.59, "tensor": [[-1.95, -0.34, 0.81], [0.1, -1.0, -0.13], [1.13, 0.39, -1.83]]}, {"site": "O9", "mean": -1.72, "tensor": [[-2.71, 0.11, 0], [0.81, -1.31, -0.21], [-0.13, -0.11, -1.13]]}]}, "ground_state": {"method": "r²SCAN", "program": "dft", "energy_above_hull_meV_per_atom": 0, "magnetic_order": "ferrimagnetic"}, "notes_on_the_results": {"notes": ["Where the gap without exact exchange is narrow or closed, as it is here, HSE06's electronic permittivity can be far off.", "The remaining notes are on the crystal's structure and ground state.", "Its opposed Cu moments are equal, as in an antiferromagnet, and it counts as ferrimagnetic only because no symmetry relates their sites.", "Without a U, the gap in r²SCAN of a compound with moments on an open d shell can be several times too narrow."]}, "run_times": {"this_property": ["HSE06 single point (28 atoms, 3×3×3 k-mesh, spin-polarised): 1.7 min on 16 vCPUs (AMD EPYC).", "HSE06 DFPT permittivity and Born charges with their ground state (28 atoms, 3×3×3 k-mesh, further k-points of its own for the field's response, spin-polarised): 26 min on 32 vCPUs (Intel Xeon).", "Together these used 15 vCPU-hours."]}}